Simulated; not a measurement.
{"formula": "Zr3NiIr2GaAl2", "space_group": "Amm2", "property": "surface energy and work function", "of": {"face": "(0 1 0)", "terminations": ["half a plane of Al, with Ir at 0.56 Å beneath it as cut", "half a plane of Al, with ZrNiGa at 1.51 Å beneath it as cut"]}, "method": {"name": "r²SCAN on a slab", "program": "dft", "known_error": "In our r²SCAN tests, work functions were 0.2 eV too low on average and up to 0.7 (37 faces of 16 crystals), and five elements' mean surface energies within 21% of measurement; compounds' are untested."}, "notes": ["The slab has no spin, so any moment that Ni would take up at the face is left out.", "The surface stress is rough: in our test on one face of a metal, it went from 0.8 to 1.9 N/m with the mesh and the thickness.", "The cut leaves half of one plane on each side, and a face that ends in a whole plane can have very different values.", "The slab's two sides differ, so its energy and stress are their means, and any pair of numbers is in the order of the terminations.", "The slab is bare and stoichiometric. A learned potential (PET-OMat) chose its cut and starting positions, from which r²SCAN relaxed it, with its middle held. A reconstruction may have been missed, and no other thickness was tried.", "The values leave out spin–orbit coupling."], "values": {"mean_surface_energy_J_per_m2": 2.13, "work_function_eV": [4.27, 4.17], "mean_tensile_surface_stress_averaged_over_directions_N_per_m": 1.3, "outer_atoms_move_out_from_slab_middle_A": [{"Al": -0.06}, {"Al": -0.33}]}, "structure": {"cell": {"a": 3.458, "b": 12.253, "c": 7.122}, "sites": [["Zr", "2a", 0, 0, 0], ["Zr", "4d", 0, 0.2002, 0.3921], ["Ni", "2a", 0, 0, 0.5944], ["Ir", "4e", 0.5, 0.1685, 0.0907], ["Ga", "2b", 0.5, 0, 0.3445], ["Al", "4e", 0.5, 0.1231, 0.7193]], "relaxed_in": "r²SCAN", "starting_structure": "a calculated one from the Open Quantum Materials Database", "slab": {"atoms": 54, "thickness_A": 18.4, "surface_cell": {"a": 3.46, "b": 14.24, "gamma": 90.0}}}, "ground_state": {"method": "r²SCAN", "program": "dft", "energy_above_hull_meV_per_atom": 19, "magnetic_order": "none"}, "notes_on_the_results": {"notes": ["The cut breaks 12.2 Zr–Al (3.03 to 3.05 Å), 8.1 Zr–Ga (3.02 Å), 8.1 Zr–Ir (2.77 Å), 4.1 Ir–Al (2.70 to 2.71 Å), 4.1 Ir–Ga (2.74 Å), 4.1 Ni–Al (2.46 Å), 4.1 Zr–Ni (2.84 Å) and 2.0 Al–Al (3.02 Å) bonds per nm², for the two new faces together.", "Another cut of this face gives 2.14 J/m², as the mean of its two sides."]}, "run_times": {"this_property": ["The learned potential PET-OMat, first guess at the structure, which DFT may not use (9 atoms): 7 s on 4 vCPUs (Intel Xeon).", "The learned potential PET-OMat, screening and relaxations of candidate slabs, 3 runs (at most 112 atoms): from 40 s (1 face) to 5.3 min (12 faces) on 16 vCPUs, summing to 6.7 min.", "r²SCAN relaxation in a fixed cell, 5 runs (cell with vacuum): from 73 s (54 atoms, 33 k-points, 6 steps) to 3.0 min (45 atoms, 25 k-points, 7 steps) on 16 vCPUs, summing to 9.4 min.", "r²SCAN single point, 10 runs: from 38 s (9 atoms, 1,408 k-points) to 2.5 min (54 atoms, 64 k-points, cell with vacuum) on 16 vCPUs, summing to 13 min.", "Together these used 7.8 vCPU-hours.", "These runs were for 5 cuts of its faces together."]}}